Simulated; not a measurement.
{"film": "amorphous Ga–Zn oxide (Ga:Zn = 1:2)", "defect": "an oxygen vacancy", "series": "Oxygen vacancies in amorphous Ga–Zn oxide (Ga:Zn = 1:2), from site to site", "method": "Plane-wave PAW DFT in our DFT code, at the one k-point (¼, ¼, ¼) and at the film's own fixed lattice. r²SCAN found the structures, with the middle of a smooth cutoff at 330 eV in the searches and then at 540 eV. HSE06, DD-PBE0 and HISS are single points at those structures, at 510 eV. DD-PBE0 has 1/ε∞ = 0.302 of exact exchange, by the film's calculated ε∞, and HISS is a double range-separated hybrid. An even number of electrons was relaxed without spin, and then tested for a lower magnetic state in r²SCAN, but in the hybrids only at saddles with a narrow gap. \"HSE06, relaxed\" is no single point, but has each structure converged again in HSE06. At each charge DFT relaxed starting structures about the site, and for a full shell that stayed there a learned potential proposed more. The lowest form at the site was taken, which needn't be the lowest in the cell. Where hops were searched, it then settled, step by step, into any lower minimum that it reaches with its electrons kept, either over less than 0.2 eV or, if that minimum is no hop away, by a way no higher than its lowest hop. Values are for the settled form unless they say otherwise. A vacancy lies at that O site of the perfect film which is left over when all O are matched to those by the least movement, so it can move while trapped electrons stay on some of the same metals. An ionised one often settles at another site, and its main level then includes that move. Annealing, which wasn't done, would let an ionised one find lower sites and the glass close up further about it, and so raise its levels. A formation energy has the Fermi level at the conduction edge, counts O from ½O₂ and H from ½H₂ at rest, and has Kumagai and Oba's correction for a charge's images. A level (q/q′) is the Fermi level at which those charges tie. Levels are counted from the same method's conduction edge in the perfect cell, with its atoms at rest, so a negative one is in the gap and a positive one in the band. That edge is at Γ, from a 2×2×2 mesh. Electrons that spread over more than a quarter of the atoms are the band's, and give no value. Atoms' shares and charges, lengths and harmonic wavenumbers are r²SCAN's. A free energy adds the ideal gas and three modes for each atom that comes or goes, and no other change in the film's vibrations or edges. To see whether the glass itself had relaxed, each full shell's form was undone, with any missing O put back in the best of up to 25 holes. A form one hop away wasn't, and may include such a gain. It's the end of one of the lowest few hops, and others may end lower. In, Ga and Zn count as bonded to O within 2.65, 2.35 and 2.5 Å, and to H within 2.45, 2.2 and 2.25. A bond to O is broken or made if it passes that by 0.15 Å on both sides. Coordinates are in Å from the O, the vacant site, the H or the middle of two H.", "film's_making": "The film is modelled by 7 cubic, periodic and stoichiometric cells of 156 atoms, with no surface and no hydrogen of their own. A learned potential cooled each from a melt, at 30 K/ps from 1,900 to 700 K, at no pressure. Most compositions were cooled more slowly, but those like this one then tend to crystallise. 1 more of this film's cells was dropped for beginning to crystallise. r²SCAN relaxed the cells to zero pressure, though a cube keeps a shear stress of about 1 GPa, and aged them: it put a vacancy (neutral, and +2) or a proton at each O, or a hydride beside each metal atom, relaxed, undid that and relaxed again, and kept any form that was over 0.04 eV lower with no O–O or metal–metal bond. A wider search can still find lower ones. A sputtered or ALD film isn't made so, and its structure may differ.", "known_errors": "At 34 sites r²SCAN's search was repeated with twice the effort and another seed. Of their 60 forms, 49 kept their energy within 0.05 eV. Seven came out lower, by up to 0.4 eV (about 30% of r²SCAN's gap), and four higher, by up to 0.75. Forms in five compositions were relaxed again in cells eight times as large, in r²SCAN at the lower cutoff and with no new search. Some bare vacancies then gave their electrons to the band, and fell by 0.4 to 1.5 eV (30% of r²SCAN's gap or more), so the small cell can hold forms that a film wouldn't. They were all three neutral ones whose filled level lay within 0.3 eV of the conduction edge, three of 13 from there to 0.7, and seven of nine at +1 within 0.6, but none of 13 deeper forms. With electrons kept at the defect, 39 levels moved by 0.05 eV (root mean square; 4% of that gap), and 81 formation energies by 0.06, but 20 others, in which more than five atoms move over 0.5 Å, by 0.18 (15%). At the same structures, 16 r²SCAN levels differed in VASP by 0.04 eV, and 40 formation energies by 0.07 (root mean squares; 3 and 5% of the gap). From each method's conduction edge, 29 levels lay on average 0.57 eV higher in r²SCAN than in the RPA with G₀W₀'s edge, and 0.40 higher in HSE06 (19 and 14% of G₀W₀'s gap). DD-PBE0's and HISS's differed from the RPA's by 2 and 5% of it (root mean squares), though their gaps are 17% wider. Where the ionised vacancy barely stays at its site, how far it settles depends on the search. ", "lab_check": "We found no measured thermodynamic level or formation energy of this defect in an amorphous film, so those and their trends with composition are unchecked. In crystalline ZnO, each method makes the vacancy deep, with no stable +1 charge, as is observed. Its filled level's depth there was 32% (1.0 eV) less than its absorption peak's energy in HSE06, which misses our bar of 0.8 eV, and 9 to 11% less in DD-PBE0 and HISS. With no bar set, 53 neutral vacancies' filled levels in amorphous InGaZnO₄ were compared with the mean optical depths of states in two sorts of transistor, which were put down to vacancies only by comparison with DFT. On average HSE06's were 17 and 31% too shallow, DD-PBE0's 36 and 13% too deep, and HISS's within 15%. HSE06's gap of amorphous InGaZnO₄ is 21% under measured ones, and DD-PBE0's and HISS's are 8 to 9% over.", "cell": {"atoms": "Ga24 Zn48 O84", "side_Å": 12.56, "film's_density_g/cm³": 5.14}, "site": "cell 1, site 108 (GaZn2), an O that was chosen at random, apart from its cell's others", "that_O_in_the_perfect_film": {"its_metals_(and_how_many_O_each_has)": "Ga at 1.81 Å (4 O), Zn at 1.93 Å (4 O), Zn at 1.94 Å (5 O)", "Bader_charge_e": -1.3, "electron's_potential_energy_over_the_mean_at_O_eV": 0.33, "atoms_within_3.5_Å_xyz": "O 0.00 0.00 0.00; Ga -1.75 -0.43 -0.07; Zn 1.70 -0.80 -0.47; Zn 0.62 1.64 -0.82; O -2.15 0.72 1.45; O 1.92 0.58 -1.96; Ga -0.77 0.53 2.75; O -2.19 -2.08 0.60; O 2.09 2.39 0.28; O -1.11 -2.30 -2.02; O -0.59 3.11 0.72; O -2.91 -0.01 -1.54; O 0.76 1.52 2.84; O -0.56 -1.33 3.04; O 1.90 -2.49 -1.33; O 3.37 -0.35 0.56"}, "cell's_gap_eV": {"r²SCAN": 1.54, "HSE06": 2.8, "DD-PBE0": 4.03, "HISS": 3.71, "HSE06, relaxed": 2.83}, "calculated_static_permittivity_in_the_correction": 10.6, "charges": [{"charge": "+2", "starting_structures": "25, of which 25 went to another place or bonding", "has_settled_at_another_O_site": {"its_metals_(and_how_many_O_each_has)": "Ga at 1.84 Å (4 O), Zn at 1.92 Å (3 O), Zn at 1.97 Å (4 O)", "Bader_charge_e": -1.3, "electron's_potential_energy_over_the_mean_at_O_eV": 0.52}, "from_the_chosen_site_Å": 4.71, "film's_change": {"furthest_move": "O by 2.51 Å", "move_over_0.5_Å": "2 O, 2 Ga and 2 Zn", "bonds_broken": "1 Ga–O and 2 Zn–O", "bonds_made": "2 Ga–O and 3 Zn–O"}, "atoms_within_3.5_Å_xyz": "Zn -1.86 -0.36 -0.99; O -0.54 -0.11 -2.43; Ga 0.16 -2.50 0.28; Zn 0.77 -0.16 2.42; Ga 1.21 -0.68 -2.18; O -1.47 -2.10 -0.40; O 1.28 -1.73 1.52; O -1.15 0.07 2.50; O 2.33 0.50 -1.37; O 1.17 -2.33 -1.31; O -3.34 0.54 -0.54; O -1.52 2.51 -1.89", "formation_energy_eV": {"r²SCAN": 2.79, "HSE06": 3.14, "DD-PBE0": 4.19, "HISS": 4.09, "HSE06, relaxed": 3.16}, "of_which_the_images'_correction_in_r²SCAN_eV": 0.49}, {"charge": "+1", "starting_structures": "2, of which 1 gave electrons to the conduction band", "trapped_electrons": {"of_the_highest_filled_level": "Ga with 4 O has 27% (and gains 0.47 e), Zn with 4 O has 13% (and gains 0.15 e)", "closest_of_those_metals": "Ga–Zn at 3.06 Å, against 3.24 in the perfect film"}, "film's_change": {"furthest_move": "Zn by 0.35 Å"}, "trapped_electrons'_Kohn–Sham_level_eV": {"r²SCAN": -1.07, "HSE06": -1.78, "DD-PBE0": -2.88, "HISS": -2.41, "HSE06, relaxed": -1.71}, "formation_energy_eV": {"r²SCAN": 4.46, "HSE06": 4.64, "DD-PBE0": 5.27, "HISS": 5.49, "HSE06, relaxed": 4.66}, "of_which_the_images'_correction_in_r²SCAN_eV": 0.15}, {"charge": "0", "starting_structures": "32, of which 9 gave electrons to the conduction band", "trapped_electrons": {"of_the_highest_filled_level": "Ga with 3 O has 20% (and gains 0.75 e), Zn with 3 O has 14% (and gains 0.37 e)", "closest_of_those_metals": "Ga–Zn at 2.57 Å, against 3.24 in the perfect film"}, "film's_change": {"furthest_move": "Ga by 0.36 Å"}, "atoms_within_3.5_Å_xyz": "Ga -1.43 -0.31 -0.19; Zn 0.41 1.39 -0.74; Zn 1.79 -0.78 -0.52; O -2.01 0.72 1.44; O 1.85 0.56 -1.96; O -2.01 -1.96 0.55; O 1.97 2.26 0.26; Ga -0.83 0.59 2.90; O -1.07 -2.25 -2.05; O -0.61 3.15 0.77; O -2.89 0.02 -1.60; O 0.73 1.53 2.89; O 1.89 -2.48 -1.33; O -0.53 -1.26 3.11; O 3.36 -0.35 0.58; O -0.21 2.84 -1.95", "trapped_electrons'_Kohn–Sham_level_eV": {"r²SCAN": -1.25, "HSE06": -2.05, "DD-PBE0": -3.15, "HISS": -2.68, "HSE06, relaxed": -2.03}, "formation_energy_eV": {"r²SCAN": 3.67, "HSE06": 3.51, "DD-PBE0": 3.62, "HISS": 3.96, "HSE06, relaxed": 3.51}}], "level_(+2/0)_from_the_conduction_edge_eV": {"r²SCAN": 0.44, "HSE06": 0.18, "DD-PBE0": -0.29, "HISS": -0.07, "HSE06, relaxed": 0.17}, "stable_charge_at_the_conduction_edge,_before_any_hop": {"r²SCAN": "+2", "HSE06": "+2", "DD-PBE0": "0", "HISS": "0", "HSE06, relaxed": "+2"}, "those_methods_agree_on_it": false, "levels_with_every_charge_at_the_chosen_site_eV": {"(+1/0)": {"r²SCAN": -0.8, "HSE06": -1.14, "DD-PBE0": -1.64, "HISS": -1.53, "HSE06, relaxed": -1.15}}, "note_on_the_runs": "A run of rough relaxations has up to four, with the time of all and the steps of the longest.", "run_times": ["rough r²SCAN relaxations of a search, in our DFT code, 33 runs (155 to 156 atoms): 112 to 2,044 s each on 4 vCPUs (AMD EPYC, Intel Xeon).", "relaxations with a learned potential, and not DFT (155 atoms): 5 s on one shared H100.", "r²SCAN relaxation and single point, in our DFT code, 4 runs (155 to 156 atoms): 126 to 668 s each on 8 vCPUs (AMD EPYC, Intel Xeon).", "single points in HSE06, DD-PBE0, HISS, with the search for lower states, in our DFT code, 3 runs (155 atoms): 42 to 150 s each on one H100.", "HSE06 relaxation and single point, in our DFT code, 3 runs (155 atoms): 24 to 57 s each on one H100.", "the molecule O₂ in each method, in our DFT code (2 atoms): 43 s on one H200.", "r²SCAN force constants by finite differences, in our DFT code (156 atoms): 339 s on 8 vCPUs (Intel Xeon).", "rough r²SCAN relaxations of a search, in our DFT code (156 atoms): 7 s on one H200.", "r²SCAN relaxation and single point, in our DFT code (156 atoms): 11 s on one H200.", "single points in HSE06, DD-PBE0, HISS, with the search for lower states, in our DFT code (156 atoms): 33 s on one H200.", "HSE06 relaxation and single point, in our DFT code (156 atoms): 18 s on one H200.", "single points in r²SCAN, HSE06, DD-PBE0, HISS, with the search for lower states, in our DFT code (156 atoms): 92 s on one H200.", "single points in HSE06, with the search for lower states, in our DFT code (156 atoms): 30 s on one H200."]}